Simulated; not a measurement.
{"formula": "MgNiIrAl", "space_group": "F-43m", "property": "magnetic ground state among collinear orders", "method": {"name": "r²SCAN", "program": "dft", "known_error": "On metals of V to Ni other than oxides and halides in our tests, it told rightly whether a magnet has a net moment or is an antiferromagnet in 82 of 96, made strong magnets' net moments 14% too large on average, and gave moments to 13 of 22 that have no magnetic order. Its competing phases and elements may have used any of our builds. Put on one zero, their energies agreed within 0.13 meV per atom in nine of ten, but about one magnetic run in fifty ended in another state."}, "notes": ["The moments are spins alone, and a site's is that within a sphere whose radius is about 0.4 of its atom's shortest bond.", "The values with spin–orbit coupling rest on a further run, with no atom moved and the spins started along c. All the others leave it out.", "Plain r²SCAN's moments in the antiferromagnetic metals that we tested were about right where the measured ones are large, but 1 to 2 μB too high where those are about 2 μB or less. Plain r²SCAN also gives moments, small or large, to many metals that have no magnetic order."], "caution": "Some of these results are doubtful; see the notes after them.", "structure": {"cell": {"a": 5.975}, "sites": [["Mg", "4a", 0, 0, 0], ["Ni", "4c", 0.25, 0.25, 0.25], ["Ir", "4d", 0.75, 0.75, 0.75], ["Al", "4b", 0.5, 0.5, 0.5]], "relaxed_in": "r²SCAN", "starting_structure": "a calculated one from the Alexandria database"}, "values": {"magnetic_order": "antiferromagnetic", "kind_of_order_is_decided_in_this_method": false, "net_moment_μB_per_formula_unit": 0.0, "site_moments_μB": {"Ni": [0.4, -0.4]}, "with_spin_orbit": {"sizes_of_spin_moments_μB": {"Ni": 0.35}}, "without_it_on_the_same_k_points": {"sizes_of_spin_moments_μB": {"Ni": 0.37}}}, "ground_state": {"method": "r²SCAN", "program": "dft", "energy_above_hull_meV_per_atom": 21}, "notes_on_the_results": {"notes": ["The magnetic order is undecided, since the lowest states are too close to rank with confidence. The values are for one of them. Spins are opposed in 2/3 of the Ni–Ni pairs at 4.23 Å and in none at 5.98 Å. The spins form alternating (100) layers, 3.0 Å apart. Only some starts reach its moments, and DFT often gives such a metal moments that the real one lacks, so this one's may not be real.", "This is the lowest state found from six collinear starts. With the two compared states relaxed and with the full k-points, this state lies 3.1 meV per Ni below the state without moments.", "In its magnetic order, a distortion strains the crystal by up to 0.3%, which is averaged out in the structure that is given."]}}